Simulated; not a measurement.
{"formula": "Ni3PdSi4", "space_group": "P2_1/m", "property": "vacancy", "of": {"defect": "Ni vacancy", "site": ["Ni", "2e", 0.5079, 0.25, 0.9006], "charge": 0}, "method": {"name": "r²SCAN supercell, relaxed in a fixed cell", "program": "dft", "known_error": "In 25 pure metals the vacancy's energy was 0.3 eV from the measured one on average and up to 1.1 eV off; no alloy or metallic compound was checked, and of magnetic compounds only two oxides, whose O vacancies were 0.3 and 0.9 eV too high."}, "notes": ["It is in a supercell of 96 atoms that repeats every 10.5 Å.", "In the compound the chemical potential of Ni is at most its element's, and wherever it is lower, the vacancy costs less by as much.", "An element's sites are numbered in the order in which the structure lists them."], "structure": {"cell": {"a": 5.247, "b": 3.362, "c": 11.474, "beta": 90.28}, "sites": [["Ni", "2e", 0.0026, 0.25, 0.3509], ["Ni", "2e", 0.5063, 0.25, 0.4103], ["Ni", "2e", 0.5079, 0.25, 0.9006], ["Pd", "2e", 0.0063, 0.25, 0.8412], ["Si", "2e", 0.1786, 0.25, 0.5395], ["Si", "2e", 0.2023, 0.25, 0.0392], ["Si", "2e", 0.6615, 0.25, 0.2203], ["Si", "2e", 0.6766, 0.25, 0.6979]], "relaxed_in": "r²SCAN", "starting_structure": "an ordered model of a disordered alloy, made by putting other elements into a structure from the Materials Project or the Crystallography Open Database and relaxing it with the learned potential PET-OMat"}, "values": {"formation_energy_with_its_atom_put_in_its_element_eV": 1.86, "the_same_with_no_atom_moved_eV": 2.11, "element_as": "ferromagnetic fcc Ni (space group Fm-3m)", "change_of_net_moment_muB": 0.0}, "ground_state": {"method": "r²SCAN", "program": "dft", "energy_above_hull_meV_per_atom": 32, "magnetic_order": "none"}, "notes_on_the_results": {"notes": ["Of the sites that DFT relaxed, the cheapest is Ni3.", "Relaxing moves the nearest atoms: 6 Si by 0.02 to 0.23 Å inwards; 2 Pd by 0.05 Å inwards on average.", "A learned potential (PET-OMat) gave DFT its first guesses, and found no other low minimum by pushing the atoms around this vacancy. Also relaxed: Ni2, 0.11 eV higher (its largest move is Si's 0.21 Å); Ni1, 0.18 eV higher (its largest move is Si's 0.13 Å). Part of that comparison is only on the relaxation's coarser k-points."]}, "run_times": {"this_property": ["The learned potential PET-OMat, relaxations of a supercell with a vacancy (95 atoms, 3 defect positions): 48 s on 16 vCPUs (Intel Xeon).", "r²SCAN relaxation in a fixed cell, 4 runs (3×3×3 k-mesh): from 1.9 min (95 atoms, 4 steps) to 3.4 min (95 atoms, 5 steps) on 16 vCPUs (AMD EPYC), summing to 9.8 min.", "r²SCAN single point, 12 runs: from 19 s (16 atoms, 720 k-points) to 5.2 min (95 atoms, 120 k-points) on 16 vCPUs (AMD EPYC), summing to 37 min.", "r²SCAN single point (16 atoms, 162 k-points): 21 s on 4 vCPUs (AMD EPYC).", "Together these used 13 vCPU-hours.", "Its runs, timed or not, include those on the perfect crystal, but not any shared ones behind its element's energy."]}}